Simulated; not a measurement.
{"material": "amorphous SiO₂/largely crystalline HfO₂ with an oxide layer of 50% Ca and 50% Po", "family": "dipole layers between amorphous silica and largely crystalline hafnia", "design": {"dopant": "Ca", "codopant": "Po", "share": 50}, "added_cations_1e14_per_cm2": {"Ca": 3.63, "Po": 3.63}, "method": "Learned potentials made this structure. NEP89 quenched the two films, and PET-MAD relaxed them, and then, with every mass set to 25 u, melted the middle of the stack at 5000 K, held it at 3200 K for 4.5 ps, cooled it to 1400 K in 9 ps and then to 100 K, and relaxed it. r²SCAN at 500 eV (PAW, Γ point, dipole correction) then relaxed it for up to 12 steps, towards 0.12 eV/Å. Atoms tagged 0 stayed where the potentials put them, and those tagged 2 moved as one body. The undoped stacks' and crystalline oxides' values were calculated beforehand in the DFT code, with the same PAW files. A threshold shift is the vacuum step of a blank, which is the same stack with a layer of HfO₂, less this stack's.", "check_against_measurements": "This method missed its check: for six elements, differences between mean shifts were 0.32 V off, where 0.25 was allowed and predicting no change gives 0.44. That supports a large change's direction, and not its size. The other quantities are unchecked. No measured shift was compared for Ca. No measured shift was compared for Po.", "limits": "There is no silicon channel, gate metal or fixed charge, and the layer was put at the interface by hand. The potentials have no explicit long-range electrostatics. PET-MAD's energies favour large dipoles more than r²SCAN's do, so it probably exaggerates differences between layers. The slab's free faces can set its gap. The melt's height is fixed by an assumed volume for each oxide, which the added thickness mostly repeats.", "note": "This is one small glass. Its step scatters from glass to glass by 0.6 to 1.2 V, depending on the layer, so only the mean of many is a prediction. A state's shares are as the DFT code divides it among the atoms, and another division would give other shares.", "zero_of_the_shifts": "The blank only adds HfO₂ to HfO₂, which should shift nothing, yet its vacuum step lies 0.26 ± 0.05 V from that of the stack with no layer, for an unknown cause. So the zero of these shifts is unsure by about that much, and those from the blank were mostly more negative than the measured ones.", "threshold_shift_of_all_cells_V": {"mean": -0.968, "standard_error": 0.074, "cells": 127, "mean_from_the_stack_with_no_layer": -0.707}, "r2SCAN": {"vacuum_step_hafnia_less_silica_eV": -0.29, "slab_gap_eV": 2.774, "highest_filled_state_shares": {"Si": 0.0, "O": 0.95, "Hf": 0.05, "Po": 0.0, "Ca": 0.0}, "lowest_empty_state_shares": {"Si": 0.04, "O": 0.47, "Hf": 0.0, "Po": 0.48, "Ca": 0.01}, "threshold_shift_V": -1.218, "largest_force_left_eV_per_angstrom": 0.107, "dopants": {"Ca": {"effective_coordination_number": 4.87, "oxygen_bond_angstrom": 2.336, "share_of_its_oxygens_on_Si": 0.61, "share_of_its_oxygens_on_Hf": 0.28}, "Po": {"effective_coordination_number": 3.38, "oxygen_bond_angstrom": 2.042, "share_of_its_oxygens_on_Si": 0.79, "share_of_its_oxygens_on_Hf": 0.14}}, "Si_O_Si_bridges": 38, "oxygens_on_one_Si": 20, "O_O_bonds": 0}, "structure_from_the_learned_potentials": {"cell_angstrom": [10.5, 10.5, 29.0], "elements": "Si O O O O O O Si O Si O O Si O Si Si O O O O O O O Si O Si Si Si O Si O O Si O Si O O O Si Si O O O O O O Si Si O O O O O O Si Si O O O O O Si Si O O O O Si O Si O Si O Hf Hf O Hf Hf Hf O O Hf Hf O O Hf Hf O Hf O O O O O O O Hf O Hf Hf O O O Hf O O O O O O Hf O O Hf O O O Hf O O O Hf O O O Hf O Hf O O O O O O O Hf Hf O Hf Hf O O O O O Po Ca O O O O O Ca Ca Po O Po O Po O O O Ca O", "tags": "00010101010100010110011010101001110000010110100111100011001011001011111012222121222122121121212221111221221122111111122222211221112121211221211111111111111111111111", "positions_angstrom": [[4.192, 7.309, 6.227], [10.113, 2.678, 6.903], [5.676, 0.878, 5.105], [3.431, 3.99, 12.63], [7.445, 2.252, 6.611], [2.19, 6.153, 13.253], [2.158, 2.069, 6.382], [5.685, 8.497, 11.707], [2.629, 6.923, 6.0], [0.575, 0.339, 11.367], [1.363, 6.406, 8.328], [2.166, 5.559, 10.722], [7.486, 5.762, 8.562], [6.693, 7.176, 8.449], [5.198, 10.013, 5.924], [8.462, 0.306, 9.767], [8.448, 8.192, 6.361], [9.132, 5.574, 12.416], [7.946, 7.196, 14.178], [10.499, 6.681, 5.96], [5.989, 3.708, 5.238], [3.265, 2.387, 10.746], [0.242, 7.288, 10.71], [3.377, 1.341, 7.178], [8.71, 3.204, 11.767], [1.363, 6.176, 6.7], [1.315, 7.49, 15.308], [5.959, 2.256, 5.988], [5.722, 10.006, 12.391], [1.162, 3.162, 7.064], [6.44, 9.789, 6.946], [7.562, 5.206, 10.061], [0.824, 6.04, 9.846], [9.619, 10.318, 10.779], [8.837, 1.728, 7.208], [5.156, 6.067, 5.868], [8.263, 9.516, 8.764], [6.666, 4.734, 7.608], [5.213, 7.354, 9.065], [7.9, 0.531, 14.998], [4.788, 8.552, 5.321], [3.223, 1.448, 13.451], [4.818, 5.983, 9.867], [4.737, 2.256, 7.088], [7.228, 7.917, 11.547], [1.644, 3.34, 8.619], [6.424, 5.077, 6.014], [6.541, 0.878, 12.17], [7.207, 0.758, 10.72], [2.284, 1.805, 18.148], [0.778, 1.706, 10.464], [8.926, 6.031, 7.878], [8.643, 1.626, 8.816], [3.774, 10.405, 6.594], [3.76, 2.418, 12.276], [9.818, 4.295, 11.508], [4.245, 7.67, 7.825], [7.83, 5.786, 5.513], [5.157, 8.572, 10.143], [1.404, 4.589, 6.377], [7.094, 9.617, 15.094], [7.095, 7.982, 15.346], [8.938, 6.659, 6.368], [8.978, 0.225, 6.596], [7.985, 7.59, 16.672], [2.813, 1.052, 8.675], [10.248, 4.813, 10.019], [2.088, 2.124, 9.643], [1.812, 9.901, 11.194], [2.08, 4.931, 12.262], [5.61, 7.479, 15.557], [8.029, 9.513, 7.154], [4.449, 1.432, 19.369], [9.558, 1.496, 23.468], [4.31, 9.33, 22.367], [0.811, 7.891, 23.891], [6.059, 1.494, 23.468], [9.34, 5.496, 19.697], [9.558, 6.746, 23.467], [3.383, 10.012, 15.638], [2.56, 8.213, 22.074], [7.808, 9.332, 22.37], [2.559, 6.742, 23.464], [7.297, 1.603, 16.054], [0.806, 5.45, 23.834], [0.809, 4.079, 22.365], [9.349, 0.705, 19.704], [7.804, 5.452, 23.84], [2.548, 0.366, 19.714], [0.691, 1.616, 20.072], [7.81, 2.645, 23.894], [8.395, 4.139, 15.832], [6.059, 2.965, 22.079], [6.084, 5.037, 12.646], [7.81, 7.894, 23.895], [4.308, 7.891, 23.893], [7.807, 4.082, 22.368], [4.405, 4.183, 20.233], [7.935, 8.355, 18.653], [5.95, 0.108, 19.742], [7.822, 9.655, 20.291], [2.559, 2.962, 22.073], [4.307, 2.642, 23.893], [4.039, 2.93, 18.124], [7.804, 0.203, 23.843], [9.547, 0.243, 21.883], [9.696, 7.153, 18.503], [4.6, 7.702, 12.535], [0.811, 2.641, 23.892], [2.554, 0.238, 21.882], [0.776, 8.608, 18.424], [9.461, 9.769, 18.327], [5.93, 3.653, 18.129], [2.919, 5.666, 19.728], [10.301, 4.734, 17.917], [2.789, 7.114, 15.754], [9.453, 0.256, 15.25], [0.809, 9.329, 22.366], [9.558, 8.217, 22.079], [6.054, 0.242, 21.883], [0.806, 0.2, 23.836], [4.309, 4.08, 22.366], [2.556, 5.488, 21.881], [7.568, 6.833, 19.925], [9.585, 2.218, 18.161], [6.059, 6.743, 23.467], [6.053, 5.491, 21.881], [6.194, 5.235, 19.598], [0.722, 4.456, 20.254], [0.819, 9.567, 20.228], [4.309, 0.2, 23.838], [0.158, 6.368, 15.373], [6.06, 8.216, 22.079], [2.498, 9.606, 18.222], [9.546, 5.492, 21.882], [7.776, 2.974, 17.544], [0.848, 3.115, 18.694], [9.558, 2.967, 22.079], [2.559, 1.493, 23.466], [9.206, 5.792, 16.606], [4.308, 5.449, 23.837], [1.136, 8.517, 13.921], [7.901, 4.155, 20.32], [4.649, 6.456, 19.01], [6.166, 9.268, 18.243], [4.616, 0.858, 14.987], [4.153, 8.174, 17.326], [7.442, 1.463, 19.148], [0.742, 4.014, 12.308], [1.812, 7.052, 19.002], [0.732, 8.724, 16.309], [4.232, 9.611, 20.315], [7.825, 3.946, 13.67], [4.289, 6.281, 14.201], [5.817, 4.428, 10.804], [2.594, 4.334, 18.26], [0.933, 10.434, 14.773], [7.855, 5.128, 18.127], [9.072, 7.587, 12.398], [5.42, 2.134, 12.221], [7.5, 1.155, 13.48], [4.212, 2.441, 16.173], [2.402, 7.96, 11.813], [0.266, 0.658, 12.946]]}, "structure_after_r2SCAN": {"cell_angstrom": [10.5, 10.5, 29.0], "elements": "Si O O O O O O Si O Si O O Si O Si Si O O O O O O O Si O Si Si Si O Si O O Si O Si O O O Si Si O O O O O O Si Si O O O O O O Si Si O O O O O Si Si O O O O Si O Si O Si O Hf Hf O Hf Hf Hf O O Hf Hf O O Hf Hf O Hf O O O O O O O Hf O Hf Hf O O O Hf O O O O O O Hf O O Hf O O O Hf O O O Hf O O O Hf O Hf O O O O O O O Hf Hf O Hf Hf O O O O O Po Ca O O O O O Ca Ca Po O Po O Po O O O Ca O", "tags": "00010101010100010110011010101001110000010110100111100011001011001011111012222121222122121121212221111221221122111111122222211221112121211221211111111111111111111111", "positions_angstrom": [[4.192, 7.309, 6.227], [10.113, 2.678, 6.903], [5.676, 0.878, 5.105], [3.412, 4.034, 12.595], [7.445, 2.252, 6.611], [2.146, 6.201, 13.194], [2.158, 2.069, 6.382], [5.665, 8.483, 11.661], [2.629, 6.923, 6.0], [0.543, 0.375, 11.35], [1.363, 6.406, 8.328], [2.148, 5.552, 10.687], [7.486, 5.762, 8.562], [6.693, 7.176, 8.449], [5.198, 10.013, 5.924], [8.436, 0.311, 9.761], [8.448, 8.192, 6.361], [9.06, 5.554, 12.395], [7.793, 7.318, 14.052], [10.499, 6.681, 5.96], [5.989, 3.708, 5.238], [3.237, 2.444, 10.71], [0.217, 7.29, 10.694], [3.377, 1.341, 7.178], [8.701, 3.167, 11.7], [1.363, 6.176, 6.7], [1.267, 7.512, 15.121], [5.959, 2.256, 5.988], [5.624, 10.001, 12.323], [1.162, 3.162, 7.064], [6.44, 9.789, 6.946], [7.548, 5.217, 10.064], [0.799, 6.044, 9.836], [9.555, 10.358, 10.83], [8.837, 1.728, 7.208], [5.156, 6.067, 5.868], [8.263, 9.516, 8.764], [6.666, 4.734, 7.608], [5.213, 7.354, 9.065], [7.827, 0.498, 14.876], [4.788, 8.552, 5.321], [3.182, 1.49, 13.392], [4.81, 5.993, 9.875], [4.737, 2.256, 7.088], [7.23, 7.984, 11.46], [1.644, 3.34, 8.619], [6.424, 5.077, 6.014], [6.454, 0.855, 12.07], [7.113, 0.743, 10.624], [2.258, 1.903, 17.946], [0.742, 1.722, 10.418], [8.926, 6.031, 7.878], [8.643, 1.626, 8.816], [3.774, 10.405, 6.594], [3.722, 2.461, 12.236], [9.781, 4.297, 11.496], [4.245, 7.67, 7.825], [7.83, 5.786, 5.513], [5.126, 8.592, 10.106], [1.404, 4.589, 6.377], [6.86, 9.688, 15.04], [6.964, 8.046, 15.267], [8.938, 6.659, 6.368], [8.978, 0.225, 6.596], [7.948, 7.684, 16.517], [2.813, 1.052, 8.675], [10.225, 4.818, 10.01], [2.067, 2.12, 9.627], [1.765, 9.929, 11.106], [2.048, 4.958, 12.23], [5.516, 7.475, 15.526], [8.029, 9.513, 7.154], [4.405, 1.508, 19.189], [9.506, 1.559, 23.249], [4.258, 9.392, 22.148], [0.759, 7.953, 23.673], [6.007, 1.557, 23.25], [9.289, 5.562, 19.504], [9.506, 6.808, 23.248], [3.238, 10.057, 15.442], [2.508, 8.276, 21.856], [7.756, 9.395, 22.152], [2.507, 6.805, 23.245], [7.359, 1.697, 15.847], [0.754, 5.512, 23.615], [0.757, 4.142, 22.147], [9.314, 0.775, 19.504], [7.752, 5.515, 23.622], [2.504, 0.454, 19.51], [0.656, 1.702, 19.866], [7.758, 2.707, 23.675], [8.363, 4.224, 15.657], [6.007, 3.028, 21.86], [6.087, 4.994, 12.622], [7.758, 7.956, 23.676], [4.256, 7.953, 23.674], [7.755, 4.145, 22.15], [4.34, 4.226, 19.993], [7.893, 8.436, 18.484], [5.899, 0.179, 19.544], [7.778, 9.744, 20.077], [2.507, 3.025, 21.855], [4.255, 2.704, 23.674], [4.006, 3.032, 17.989], [7.752, 0.266, 23.624], [9.495, 0.306, 21.664], [9.662, 7.223, 18.329], [4.603, 7.646, 12.475], [0.759, 2.704, 23.673], [2.502, 0.301, 21.663], [0.722, 8.676, 18.254], [9.415, 9.853, 18.115], [5.889, 3.745, 17.904], [2.841, 5.715, 19.536], [10.241, 4.802, 17.697], [2.705, 7.112, 15.653], [9.325, -0.028, 14.977], [0.757, 9.392, 22.147], [9.506, 8.28, 21.86], [6.002, 0.305, 21.664], [0.754, 0.263, 23.617], [4.257, 4.143, 22.147], [2.503, 5.551, 21.662], [7.524, 6.899, 19.736], [9.559, 2.276, 17.957], [6.007, 6.805, 23.249], [6.001, 5.554, 21.662], [6.143, 5.325, 19.398], [0.701, 4.553, 20.027], [0.751, 9.648, 20.022], [4.257, 0.262, 23.62], [0.045, 6.453, 15.083], [6.008, 8.278, 21.86], [2.396, 9.733, 17.988], [9.494, 5.555, 21.663], [7.751, 3.072, 17.403], [0.807, 3.19, 18.481], [9.506, 3.029, 21.86], [2.507, 1.556, 23.247], [9.147, 5.876, 16.415], [4.256, 5.511, 23.618], [1.151, 8.606, 13.782], [7.856, 4.203, 20.078], [4.594, 6.512, 18.833], [6.127, 9.339, 18.041], [4.54, 0.858, 14.884], [4.046, 8.208, 17.286], [7.395, 1.538, 18.925], [0.713, 4.041, 12.299], [1.838, 7.163, 18.792], [0.668, 8.727, 16.143], [4.176, 9.669, 20.07], [7.734, 3.689, 13.63], [4.244, 6.258, 14.179], [5.814, 4.46, 10.784], [2.544, 4.428, 18.031], [0.884, 10.442, 14.748], [7.8, 5.235, 17.918], [9.015, 7.553, 12.386], [5.375, 2.138, 12.158], [7.439, 1.114, 13.348], [4.224, 2.446, 16.028], [2.383, 8.002, 11.74], [0.351, 0.759, 12.918]]}, "run_times": ["melt and quench of 2 cells with the learned potential PET-MAD, 64 runs (164 atoms): 1,978 to 8,835 s each on 4 vCPUs (AMD EPYC, Intel Xeon).", "r²SCAN relaxation, 127 runs (164 atoms): 495 to 2,556 s each on 16 vCPUs (AMD EPYC, Intel Xeon).", "HSE06 single point, 4 runs (164 atoms): 1,406 to 2,789 s each on 16 vCPUs (Intel Xeon)."]}